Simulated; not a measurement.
{"material": "amorphous Ge₃₀As₇S₃₅Te₂₈", "nominal_atomic_percent": {"As": 7.0, "Ge": 30.0, "S": 35.0, "Te": 28.0}, "how_its_cells_were_made": "A learned potential (a NEP) cooled 6 melts of about 100 atoms (starting temperature 1200 K) at 0.7 K/ps, under 0.3 GPa, and another, PET-MAD, annealed them. VASP, in r²SCAN+rVV10 without spin, then relaxed each glass's atoms and volume at 0 K. The melts were cooled under a load, which was chosen to bring six trial glasses near their measured densities. So fast a quench leaves more disorder than a real glass has, and the composition may really crystallise or unmix.", "cell": "Number 2 of 6. One cell's values scatter about the glass's.", "atoms_in_the_cell": {"As": 8, "Ge": 30, "S": 35, "Te": 28}, "structure": {"method": "A learned potential's quench, last relaxed in r²SCAN+rVV10 by our DFT code.", "cubic_cell_side_angstrom": 14.482, "positions_angstrom": {"As": [[1.11, 0.98, 1.9], [4.66, 11.16, 11.68], [5.16, 14.36, 10.48], [10.45, 0.35, 9.43], [3.5, 13.32, 12.03], [3.77, 10.63, 9.46], [6.24, 13.51, 2.97], [13.87, 3.77, 4.01]], "Ge": [[12.9, 5.96, 11.38], [6.48, 5.51, 8.7], [1.79, 6.37, 11.11], [7.73, 13.66, 0.97], [5.96, 9.42, 3.49], [6.62, 10.27, 7.05], [9.24, 2.88, 4.75], [13.77, 14.07, 4.69], [11.42, 5.58, 5.4], [8.08, 10.04, 0.81], [12.36, 11.01, 5.05], [6.1, 3.68, 5.95], [14.34, 7.3, 6.04], [10.09, 8.55, 6.74], [1.99, 9.67, 2.21], [7.11, 6.57, 1.56], [10.54, 13.89, 5.84], [9.25, 3.69, 1.41], [5.63, 1.44, 2.98], [4.72, 12.76, 8.59], [0.3, 7.41, 3.5], [9.95, 11.75, 12.0], [10.66, 11.89, 14.36], [0.72, 8.31, 10.08], [2.35, 0.45, 8.76], [0.69, 3.18, 9.87], [13.57, 11.76, 1.95], [13.25, 1.78, 12.11], [10.33, 8.74, 10.93], [7.01, 2.7, 1.35]], "S": [[8.65, 10.17, 6.13], [12.38, 5.4, 3.4], [12.9, 11.9, 14.31], [1.08, 2.11, 11.74], [3.31, 13.76, 7.11], [12.25, 0.86, 5.71], [13.16, 7.45, 9.74], [7.3, 11.84, 14.12], [2.05, 4.9, 9.43], [0.89, 1.95, 7.98], [13.0, 13.84, 2.6], [6.16, 7.2, 3.5], [10.53, 3.75, 6.34], [9.98, 13.62, 1.14], [9.25, 5.92, 1.78], [6.67, 12.46, 7.57], [10.27, 9.83, 0.66], [10.63, 12.21, 4.37], [14.14, 12.16, 5.76], [12.13, 9.57, 6.76], [10.44, 2.53, 2.9], [7.57, 4.28, 4.32], [9.9, 7.18, 5.0], [7.13, 1.03, 14.25], [3.99, 1.62, 9.72], [0.25, 5.66, 12.62], [8.59, 9.97, 11.7], [7.1, 8.19, 14.46], [1.28, 11.82, 1.91], [7.94, 10.33, 3.01], [1.98, 8.93, 4.26], [5.06, 10.12, 5.38], [12.81, 9.98, 3.1], [4.89, 1.98, 4.99], [12.84, 5.9, 7.06]], "Te": [[1.47, 0.97, 4.48], [1.04, 7.89, 0.71], [12.55, 3.64, 10.07], [9.09, 3.13, 11.73], [10.81, 3.12, 13.89], [7.28, 2.96, 8.12], [4.14, 6.94, 12.08], [1.49, 8.71, 7.68], [12.86, 14.24, 10.3], [1.49, 13.02, 10.35], [4.2, 13.18, 1.36], [8.86, 14.0, 11.36], [5.78, 8.9, 9.06], [5.39, 4.5, 11.1], [8.28, 0.58, 5.42], [2.84, 9.66, 13.07], [14.38, 3.28, 1.47], [5.49, 4.71, 0.7], [10.92, 6.92, 12.8], [7.89, 5.63, 11.84], [4.68, 5.65, 6.66], [11.92, 10.79, 10.55], [4.48, 10.19, 1.47], [0.34, 10.13, 11.91], [1.5, 5.22, 4.74], [3.62, 1.63, 1.17], [10.35, 12.65, 8.04], [9.49, 7.27, 8.9]]}}, "density": {"method": "The volume that VASP's r²SCAN+rVV10 gave after the learned potential's quench.", "known_error": "It was about 4% under the measured density in 32 chalcogenide glasses and films.", "g_per_cm3": 4.09}, "thermal_conductivity": {"method": "Calculated by the harmonic theory of Allen and Feldman, in r²SCAN+rVV10 without spin, by our plane-wave PAW DFT code. That relaxed the cell's atoms again at its volume, to 0.003 eV/Å, and found its force constants by perturbation theory, at 300 eV and Γ. They were interpolated to 4×4×4 wavevectors, with the long-ranged forces of the Born charges. A mode's diffusivity sums its couplings to the others by the heat flux, and we gave that sum's delta function a Gaussian's standard deviation of 0.47 meV, which is four spacings of the lower half of the modes. The modes have Bose–Einstein statistics, and the structure is frozen at every temperature. Anharmonicity, the long free paths of sound waves, any electrons' heat and a film's interfaces are left out.", "known_error": "It usually reads low, and it failed its check on changes. For about 35 chalcogenide glasses and films at room temperature, it gave a median of about 0.75 of the measured value, and 0.6 to 1.15 for eight in ten. Most bulk selenides read about 0.7, as did Ge₂Sb₂Te₅, the best-measured film, while one laboratory's films and two Te-rich glasses mostly read high. It followed the changes among bulk Ge–Ga–Se glasses, but among like tellurides it did worse than assuming none. Other temperatures are unchecked, and many such glasses soften or crystallise below 600 K.", "at_300_k_w_per_m_k": 0.156, "along_x_y_and_z_at_300_k_w_per_m_k": [0.155, 0.179, 0.133], "by_temperature_w_per_m_k": {"100 K": 0.136, "150 K": 0.147, "200 K": 0.151, "250 K": 0.154, "300 K": 0.156, "400 K": 0.157, "500 K": 0.158, "600 K": 0.159}}, "dielectric_response": {"method": "Perturbation theory in r²SCAN+rVV10 by our DFT code, on one shifted k-point, with the ions' part from the harmonic modes at Γ. One soft mode can dominate that part in a cell.", "known_error": "These weren't checked against measurements, and defect levels in a quenched cell's gap can inflate them. In 99 chalcogenide cells the electronic constant was a median 6% above that of a method in VASP, and the static one 9%. In this cell, the program warned that the k-points may be too few for this response.", "electronic_dielectric_constant": 8.65, "static_dielectric_constant": 13.8, "mean_born_charges_e": {"As": 0.52, "Ge": 2.43, "S": -1.75, "Te": -0.57}}, "run_times": ["r²SCAN+rVV10 relaxation, perturbation theory with a field and Allen–Feldman sums in our DFT code (101 atoms): 923 s on 16 vCPUs (AMD EPYC)."]}